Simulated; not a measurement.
{"formula": "LiHoO2", "space_group": "P2_1/c", "property": "lattice thermal conductivity", "of": {"temperature_K": 300}, "method": {"name": "the phonons' Boltzmann equation with three-phonon, four-phonon and isotope scattering, and wave-like tunnelling between branches, on forces from r²SCAN", "program": "Our DFT code, phono3py 4.13 and FourPhonon 1.3, with our own scripts for the force constants", "known_error": "In our test of r²SCAN near 300 K on 44 crystals that are bonded in three dimensions, it lay typically 13% above single crystals' measured values and 50% above polycrystals', and one in ten was off by a factor of 2."}, "notes": ["The crystal is taken as perfectly ordered, and any mixing of its elements on one kind of site, as in a solid solution, would usually lower the conductivity, and greatly if their masses differ widely.", "The conductivity is a mean over directions, for the perfect lattice as it is at 0 K, whether or not that survives to this temperature.", "The force constants were fitted to the forces in 86 randomly displaced supercells, with Born charges found by perturbation theory in our DFT code with r²SCAN.", "The strongest bonds set the cubic forces' share, which says little of a loosely held atom.", "The carriers' medians are weighted by the heat that each mode carries, and that of the free path needn't be the product of the other two. These medians follow whichever modes still carry the heat, so more scattering can raise them.", "Branches are counted from the lowest at each wavevector.", "The phonons' mesh has 441 wavevectors, and a listed mode's share of the heat is that of all its equivalent wavevectors together. The modes nearest Γ also stand for the longer waves that the mesh misses, so their shares, and those of the lowest frequencies, depend on the mesh.", "Tunnelling between branches is in the conductivity, and is left out of the shares of the heat and of the medians.", "The 4f levels of Ho, which scatter phonons and hold heat in a real crystal, are left out.", "Wavevectors q are in the reciprocal axes of the conventional cell.", "Our tests of these vibrations against measurement had no crystal with a partly filled 4f shell in the core.", "The remaining notes are on the crystal's structure and ground state.", "A real form can lie above another if it is made at high pressure or temperature. DFT can also misrank two forms, as r²SCAN puts rutile above anatase, and hcp Co above bcc.", "Ho is calculated as trivalent, with its 4f electrons held in the core, so their moment and levels are left out. Its PAW file is pslibrary's, regenerated with an added f projector that was set by agreement with VASP.", "The gap in r²SCAN is usually too narrow, but the 4f levels that are left out, above all Pr's and Tb's, can really lie inside a wide gap, and make the real one narrower still."], "caution": "The crystal's structure or ground state is in some doubt; see the notes after the results.", "values": {"conductivity_W_per_m_K": 6.6, "conductivity_by_axis_W_per_m_K": {"a": 6.9, "b": 6.6, "c": 5.9}, "principal_conductivities_W_per_m_K": [5.8, 6.6, 7.6], "isotopically_pure_conductivity_W_per_m_K": 6.7, "conductivity_in_100_nm_grains_W_per_m_K": 4.3, "conductivity_by_axis_within_one_100_nm_grain_W_per_m_K": {"a": 4.4, "b": 4.3, "c": 3.9}, "frequency_below_which_heat_is_carried_in_100_nm_grains_cm-1": {"50%": 72, "90%": 284}, "percent_of_heat_by_the_lowest_three_branches_in_100_nm_grains": 65, "lattice_thermal_diffusivity_mm2_per_s": 2.6, "isochoric_heat_capacity_MJ_per_m3_K": 2.58, "heat_carriers": {"median_free_path_nm": 45, "median_speed_km_per_s": 2.7, "median_lifetime_ps": 15, "percent_of_heat_capacity_that_carries_half_the_heat": 0.81}, "frequency_below_which_heat_is_carried_cm-1": {"50%": 56, "90%": 166}, "percent_of_heat_by_frequency_cm-1": {"0 to 50": 40, "50 to 100": 40, "100 to 150": 9, "150 to 200": 2, "200 to 250": 1, "250 to 300": 2, "300 to 350": 2, "over 350": 4}, "percent_of_heat_by_branch": {"1": 24, "2": 31, "3": 22, "4": 3, "5": 3, "6": 2, "7 to 48": 15}, "modes_that_carry_the_most_heat": [{"branch": 2, "at": "q = (1/7, 0, −1/7)", "equivalent_wavevectors": 2, "frequency_cm-1": 25, "speed_km_per_s": 2.7, "lifetime_ps": 150, "percent_of_heat": 3.3}, {"branch": 3, "at": "q = (1/7, 0, 0)", "equivalent_wavevectors": 2, "frequency_cm-1": 53, "speed_km_per_s": 5.9, "lifetime_ps": 29, "percent_of_heat": 3.0}, {"branch": 1, "at": "q = (1/7, 0, −1/7)", "equivalent_wavevectors": 2, "frequency_cm-1": 25, "speed_km_per_s": 2.9, "lifetime_ps": 100, "percent_of_heat": 2.6}, {"branch": 3, "at": "q = (0, 1/9, 0)", "equivalent_wavevectors": 2, "frequency_cm-1": 35, "speed_km_per_s": 5.5, "lifetime_ps": 43, "percent_of_heat": 2.6}, {"branch": 3, "at": "q = (1/7, 1/9, −1/7)", "equivalent_wavevectors": 4, "frequency_cm-1": 53, "speed_km_per_s": 4.9, "lifetime_ps": 22, "percent_of_heat": 2.5}, {"branch": 2, "at": "q = (0, 1/9, 1/7)", "equivalent_wavevectors": 4, "frequency_cm-1": 33, "speed_km_per_s": 3.0, "lifetime_ps": 52, "percent_of_heat": 2.3}, {"branch": 3, "at": "q = (1/7, 1/9, 0)", "equivalent_wavevectors": 4, "frequency_cm-1": 60, "speed_km_per_s": 5.3, "lifetime_ps": 16, "percent_of_heat": 2.0}, {"branch": 2, "at": "q = (0, 1/9, 0)", "equivalent_wavevectors": 2, "frequency_cm-1": 18, "speed_km_per_s": 3.0, "lifetime_ps": 110, "percent_of_heat": 1.9}], "heat_capacity_weighted_anharmonic_linewidth_percent_of_frequency": 2.4, "cubic_forces_at_classical_thermal_displacements_percent_of_harmonic": 17, "four_phonon_percent_of_heat_carrying_phonons_scattering": 4, "tunnelling_percent_of_conductivity": 6}, "structure": {"cell": {"a": 6.144, "b": 6.086, "c": 6.236, "beta": 119.42}, "sites": [["Li", "4e", 0.2062, 0.157, 0.432], ["Ho", "4e", 0.2676, 0.6311, 0.5231], ["O", "4e", 0.0474, 0.6079, 0.7364], ["O", "4e", 0.4869, 0.1742, 0.1509]], "relaxed_in": "r²SCAN", "starting_structure": "a calculated one from the Materials Project"}, "ground_state": {"method": "r²SCAN", "program": "our DFT code", "energy_above_hull_meV_per_atom": 13, "magnetic_order_without_4f_moments": "none"}, "notes_on_the_results": {"notes": ["The direction of the lowest principal value lies 8° from c.", "The conductivity would be 4% higher without four-phonon scattering, and unchanged in the relaxation-time approximation.", "Our own correction for the longest sound waves, which phono3py's mesh samples poorly, gives 15% of the conductivity.", "The grains' walls are taken to scatter every phonon. The conductivity in grains includes 0.42 W/(m K) of tunnelling, which was calculated again with the walls' scattering added to the modes' widths. The values by axis within one grain include tunnelling.", "Tunnelling isn't calculated again for the mean values without four-phonon scattering and with one isotope of each element, but is held at 0.42 W/(m K).", "By the fitted force constants, the lowest optical mode at Γ is 94 cm⁻¹, moving the atoms mostly along a, with 86% of its kinetic energy on Ho; and the lowest mode of the waves that double the cell, at q = (1/2, 0, 1/2), is 63 cm⁻¹, with 86% of its kinetic energy on Ho. A mode can be low because its atoms are heavy, so these shares needn't show which atom is held most loosely.", "A separate calculation of its harmonic spectrum, by frozen waves, found no imaginary mode at its own wavevectors.", "The remaining notes are on the crystal's structure and ground state.", "The crystal lies 13 meV per atom above another structure of this formula, one built by analogy with a form of LiDyO₂, in space group Pnma."]}, "run_times": {"this_property": ["Drawing of randomly displaced supercells: 2 s on 4 vCPUs (AMD EPYC).", "Our DFT code, r²SCAN single point, 48 runs (80 atoms): from 7 s (4 k-points) to 17 s (9 k-points) on 16 vCPUs, summing to 8.2 min.", "Our DFT code, r²SCAN single point, 42 runs: from 13 s (48 atoms, 4 k-points) to 24 s (48 atoms, 2×2×2 k-mesh) on 4 vCPUs (AMD EPYC), summing to 14 min.", "Our DFT code, r²SCAN DFPT permittivity and Born charges with their ground state (16 atoms, 48 k-points, 96-point k-mesh for the field's response in a reduced basis, 6×6×6 k-mesh for the sum of the electric susceptibility): 92 s on 16 vCPUs (AMD EPYC).", "phono3py and FourPhonon, phonon Boltzmann transport with three-phonon scattering and randomly sampled four-phonon processes, after a fit of force constants to given forces (16 atoms, 441 three-phonon q-points): 7.0 min on 16 vCPUs (AMD EPYC).", "Together these used 5.4 vCPU-hours."]}}